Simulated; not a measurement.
{"formula": "La2AuZn7", "space_group": "P-4m2", "property": "relaxed structure and formation energy", "method": {"name": "r²SCAN", "program": "dft", "known_error": "On alloys and other crystals with few anions or none in our tests, it missed measured formation enthalpies by 0.05 eV per atom and volumes by 1.5% on average. Its competing phases and elements may have used any of our builds. Put on one zero, their energies agreed within 0.13 meV per atom in nine of ten, but about one magnetic run in fifty ended in another state."}, "notes": ["A learned potential took the relaxation's first steps, and DFT finished it. No distortion of lower symmetry was looked for, except any that an order of spins or orbitals brings, so the crystal may be unstable against one.", "The values with spin–orbit coupling rest on a further run, with no atom moved. All the others leave it out.", "The hull is built from a list of measured and predicted phases of these elements, in the same method. Most of those were relaxed by a learned potential and then loosely by DFT, which in a few left the potential's cell as it was.", "In our tests the cohesive energies of 22 transition metals missed by 0.4 eV per atom on average, and a compound carries its elements' errors in proportion.", "The states at the Fermi level are averaged over about 0.1 eV.", "A label such as Zn1 counts that element's sites, in the structure's order.", "The formation energy is relative to double hcp La, fcc Au and hcp Zn.", "Our list of phases has no other structure of this formula, so none was compared."], "structure": {"cell": {"a": 4.39, "c": 10.209}, "sites": [["La", "2g", 0, 0.5, 0.2522], ["Au", "1a", 0, 0, 0], ["Zn", "1b", 0.5, 0.5, 0], ["Zn", "1c", 0.5, 0.5, 0.5], ["Zn", "1d", 0, 0, 0.5], ["Zn", "2g", 0, 0.5, 0.6251], ["Zn", "2g", 0, 0.5, 0.8659]], "relaxed_in": "r²SCAN", "before_relaxation": {"source": "a calculated one from the Alexandria database", "space_group": "P-4m2", "cell": {"a": 4.401, "c": 10.42}, "sites": [["La", "2g", 0, 0.5, 0.2529], ["Au", "1a", 0, 0, 0], ["Zn", "1b", 0.5, 0.5, 0], ["Zn", "1c", 0.5, 0.5, 0.5], ["Zn", "1d", 0, 0, 0.5], ["Zn", "2g", 0, 0.5, 0.6259], ["Zn", "2g", 0, 0.5, 0.8632]]}}, "values": {"formation_energy_eV_per_atom": -0.416, "energy_above_hull_meV_per_atom": 33, "cohesive_energy_eV_per_atom": 2.57, "band_gap_eV": 0.0, "states_at_fermi_level_per_eV_per_atom": 0.78, "unenhanced_sommerfeld_coefficient_mJ_per_K2_per_mol_of_atoms": 1.84, "density_g_per_cm3": 7.87, "volume_Å3_per_atom": 19.67, "magnetic_order": "none", "formation_energy_with_spin_orbit_eV_per_atom": -0.423, "band_gap_with_spin_orbit_eV": 0.0, "states_at_fermi_level_with_spin_orbit_per_eV_per_atom": 0.77, "dimensions_of_bonding": 3, "is_polar": false, "nearest_neighbours_Å": {"Zn–Zn": 2.46, "Au–Zn": 2.59, "La–Zn": 3.33}, "neighbours": {"La": "14 Zn (4 at 3.33, 8 at 3.35 and 2 at 3.38 Å) and 2 Au at 3.38 Å", "Au": "8 Zn (4 at 2.59 and 4 at 3.10 Å) and 4 La at 3.38 Å [distorted cuboctahedron]", "Zn1": "4 Zn at 2.59 Å, 4 Au at 3.10 Å and 4 La at 3.38 Å [distorted cuboctahedron]", "Zn2 and Zn3": "8 Zn (4 at 2.54 and 4 at 3.10 Å) and 4 La at 3.35 Å", "Zn4": "5 Zn (1 at 2.46 and 4 at 2.54 Å) and 4 La at 3.35 Å", "Zn5": "3 Zn (1 at 2.46 and 2 at 2.59 Å), 2 Au at 2.59 Å and 4 La at 3.33 Å"}, "lowest_mixture_of_other_formulas": [{"formula": "La3Zn22", "space_group": "I4_1/amd", "share_of_atoms": 0.5, "formation_energy_eV_per_atom": -0.314, "structure_is_from": "the Materials Project"}, {"formula": "LaAuZn", "space_group": "Pnma", "share_of_atoms": 0.3, "formation_energy_eV_per_atom": -0.725, "structure_is_by_analogy": true}, {"formula": "LaZn4", "space_group": "Cmcm", "share_of_atoms": 0.2, "formation_energy_eV_per_atom": -0.372, "structure_is_from": "the Materials Project"}], "energy_above_that_mixture_meV_per_atom": 33}, "notes_on_the_results": {"notes": ["No lower state came from starting with parallel or opposed spins. The first, coarse run had moments, which died in the relaxation."]}, "run_times": {"relaxation_and_ground_state": ["The learned potential PET-MAD, first guess at the structure, which DFT may not use (10 atoms): 10 s on 4 vCPUs (AMD EPYC).", "r²SCAN single point, 8 runs (10 atoms): from 11 s (192 k-points, light settings) to 37 s (192 k-points, spin-polarised, light settings) on 4 vCPUs (AMD EPYC), summing to 3.3 min.", "r²SCAN single point, 4 runs (20 atoms, spin-polarised, light settings): from 13 s (98 k-points) to 31 s (96 k-points) on 16 vCPUs (AMD EPYC), summing to 83 s.", "r²SCAN relaxation, 3 runs (10 atoms): from 20 s (432 k-points, 5 steps) to 23 s (196 k-points, spin-polarised, 6 steps) on 16 vCPUs (AMD EPYC), summing to 64 s.", "r²SCAN single point with band energies (10 atoms, 256 k-points, bands at 115 k-points): 12 s on 16 vCPUs (AMD EPYC).", "r²SCAN single point with density of states (10 atoms, 147 k-points, 1,176-point k-mesh for the density of states): 14 s on 16 vCPUs (AMD EPYC).", "r²SCAN+SOC single point with density of states (10 atoms, 147 k-points, 1,176-point k-mesh for the density of states): 45 s on 16 vCPUs (AMD EPYC).", "Together these used 72 vCPU-minutes."]}}